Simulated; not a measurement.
{"formula": "YZrPd2", "space_group": "Amm2", "property": "orbital make-up of the electronic states", "method": {"name": "r²SCAN, with Löwdin's projections of the states", "program": "our DFT code", "known_error": "In our tests on 61 crystals, our DFT code and VASP agreed within 0.05 eV on a centre and 1 point on a share nine times in ten, but another choice of orbitals often changes a share by 10 to 60% of itself, and typically moves a centre by 0.1 eV, or by 0.3 for an early metal's d and 0.7 for a metal's p."}, "notes": ["Our DFT code projects the states on free atoms' orbitals, made orthogonal by Löwdin's method, and our own script averages over energy, so counts and shares are approximate.", "A shell's centre is the mean energy of the middle 80% of its filled states, over all its element's atoms, and its marks are the means around their 10% and 90% points. Its count includes its share of the bonds, so a formally empty shell has one too.", "Energies are from the Fermi level, and states are counted down to −12 eV, or −17 for Y 4d and Zr 4d. A shell may have gaps between its marks, so its centre is a mean and needn't be a level. Weight in a distant band can pull a mark far out, and the centre too.", "Densities of states are of both spins, and are converged to about 5%, except beside narrow peaks and in dips. Those at the Fermi level are averaged over about 0.1 eV, so beside a steep edge they take in its tail.", "The rest of the states lies in shells that aren't named, such as most elements' outer s, or in no orbital, as between the atoms. Most metals' empty p shells aren't projected on, so their neighbours' counts and shares take in part of that weight.", "The d shell of Y is wide enough to take in part of the neighbours' states, so its weight in the filled states and at the Fermi level can be too high."], "structure": {"cell": {"a": 4.517, "b": 3.513, "c": 10.326}, "sites": [["Y", "2a", 0, 0, 0], ["Zr", "2b", 0.5, 0, 0.2784], ["Pd", "2a", 0, 0, 0.731], ["Pd", "2b", 0.5, 0, 0.5562]], "relaxed_in": "r²SCAN", "starting_structure": "a calculated one from the Open Quantum Materials Database"}, "values": {"filled_shells": {"Y 4d": {"electrons_per_atom": 2.0, "centre_eV": -2.47, "lower_mark_eV": -4.6, "upper_mark_eV": -0.3}, "Zr 4d": {"electrons_per_atom": 2.8, "centre_eV": -2.14, "lower_mark_eV": -4.6, "upper_mark_eV": -0.3}, "Pd 4d": {"electrons_per_atom": 9.2, "centre_eV": -3.73, "lower_mark_eV": -4.7, "upper_mark_eV": -2.6}}, "states_at_the_fermi_level_per_eV_per_atom": 0.65, "mean_states_per_eV_per_atom_in_ranges_from_the_fermi_level": {"−1.5 to 0 eV": 0.5, "−0.3 to 0 eV": 0.59, "0 to 0.3 eV": 0.81, "0 to 1.5 eV": 0.96}, "shares_at_the_fermi_level_percent": {"Zr 4d": 42, "Y 4d": 26, "Pd 4d": 9, "the rest": 23}, "states_at_the_fermi_level_per_eV_per_atom_of_its_element": {"Y 4d": 0.67, "Zr 4d": 1.11, "Pd 4d": 0.12}}, "ground_state": {"method": "r²SCAN", "program": "our DFT code", "energy_above_hull_meV_per_atom": 40, "magnetic_order": "none"}, "notes_on_the_results": {"notes": ["Within 1.5 eV of the Fermi level the density of states, per eV and atom and averaged over about 0.1 eV, is highest (1.37) at +0.90 eV. Within 1.5 eV of the Fermi level it is lowest (0.19) at −1.40 eV."]}, "run_times": {"this_property": ["Our DFT code, r²SCAN single point with density of states (4 atoms, 968 k-points, 6,000-point k-mesh for the density of states): 25 s on 16 vCPUs (AMD EPYC)."]}}